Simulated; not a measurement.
{"formula": "Rb2Ce(BO3)2", "space_group": "R-3m", "property": "spin–orbit splittings at the band edges", "method": {"name": "r²SCAN with spin–orbit coupling", "program": "dft", "known_error": "In our tests on 11 semiconductors with no atom heavier than tellurium, r²SCAN's split-off energies were typically 5% under the measured ones (in Carrier and Wei, arXiv:cond-mat/0403409), while its gaps are usually too narrow, and its spin splittings have had only one test against measurement (Sakano et al., arXiv:1205.3005)."}, "notes": ["The bands, and so the gap, were made self-consistent with spin–orbit coupling, with no atom moved.", "The crystal has an inversion, which with time reversal keeps every level twofold, so no band's spins are split.", "The remaining notes are on the crystal's structure and ground state.", "The gap in r²SCAN is typically 20 to 30% too narrow, by our tests."], "structure": {"cell": {"a": 5.534, "c": 18.742}, "sites": [["Rb", "6c", 0, 0, 0.2091], ["Ce", "3a", 0, 0, 0], ["B", "6c", 0, 0, 0.4041], ["O", "18h", 0.144, 0.856, 0.5954]], "relaxed_in": "r²SCAN", "starting_structure": "a calculated one from the Alexandria database"}, "values": {"r²SCAN_gap_without_the_coupling_eV": 1.57, "r²SCAN_gap_with_the_coupling_eV": 1.49, "valence_top_at": "Γ", "conduction_bottom_at": "Γ", "valence_spin_splitting_meV": 0, "valence_spin_splitting_coefficient_α_eV_Å": 0, "conduction_spin_splitting_meV": 0, "conduction_spin_splitting_coefficient_α_eV_Å": 0}, "ground_state": {"method": "r²SCAN", "program": "dft", "energy_above_hull_meV_per_atom": 19, "magnetic_order": "none"}, "notes_on_the_results": {"notes": ["Without the coupling, neither edge is a threefold level that lies clear of the other bands, so no split-off energy is given."]}, "run_times": {"this_property": ["r²SCAN+SOC single point with band energies (11 atoms, 4×4×4 k-mesh, with a search for the band edges over many further k-points): 8 s on 16 vCPUs (Intel Xeon)."]}}